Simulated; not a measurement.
{"formula": "VCo3", "space_group": "Pm-3m", "property": "magnetocrystalline anisotropy and orbital moments", "method": {"name": "r²SCAN with spin–orbit coupling, by second variation with a local stand-in for r²SCAN's exchange–correlation kernel in the spins' response", "program": "dft", "known_error": "We haven't tested its orbital moments against measurements."}, "notes": ["In the calculated order, spins are opposed in all of the Co–V pairs at 2.48 Å and in none of the Co–Co pairs at 3.51 Å. The real crystal's pattern can be another.", "Orbital moments are means over a site's atoms, within atomic spheres, in second variation, and positive where parallel to the atom's spin.", "The finest k-mesh has 864 points, with 38 empty bands and a smearing of 0.1 eV.", "The remaining notes are on the crystal's structure and ground state.", "r²SCAN puts the magnetic metals Cr, Fe and Co too low in energy beside many of their compounds, so one that has been made can seem unstable, most of all where that element is among its competing phases.", "r²SCAN can give a metal moments that are too large, or that the real one lacks, and can choose the wrong order."], "caution": "The crystal's structure or ground state is in some doubt; see the notes after the results.", "values": {"anisotropy_constant_MJ_per_m3": null, "spin_magnetisation_T": 0.5, "orbital_moments_μB": {"spins along a": {"V": -0.015, "Co": 0.045}}}, "structure": {"cell": {"a": 3.512}, "sites": [["V", "1a", 0, 0, 0], ["Co", "3c", 0, 0.5, 0.5]], "relaxed_in": "r²SCAN", "starting_structure": "a calculated one from the Open Quantum Materials Database"}, "ground_state": {"method": "r²SCAN", "program": "dft", "energy_above_hull_meV_per_atom": 42, "magnetic_order": "ferrimagnetic"}, "notes_on_the_results": {"notes": ["Spin–orbit coupling is added to the collinear state by second variation. In r²SCAN the spin moments within atomic spheres are V −1.11, Co 1.14 μB.", "The crystal and its order are cubic, so to second order in the coupling no direction is favoured. The fourth-order constant that is left isn't calculated. In a metal it is usually some hundredths of a MJ/m³, but can be much more where an atom has a large orbital moment.", "The remaining notes are on the crystal's structure and ground state.", "Another structure of this formula, one from the Materials Project in space group P6_3/mmc, lies 7 meV per atom below the crystal."]}, "run_times": {"this_property": ["r²SCAN single point with force-theorem magnetic anisotropy (4 atoms, 864 k-points, spin-polarised): 8 s on 4 vCPUs (AMD EPYC)."]}}